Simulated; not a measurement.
{"formula": "Na3Sc3HfO8", "space_group": "R-3m", "property": "effective masses", "method": {"name": "r²SCAN without spin–orbit coupling or phonons, as the bare bands' conductivity masses, averaged over each edge's carriers at 300 K", "program": "The DFT code and BoltzTraP2 26.3.1", "known_error": "We have no test on bands as narrow as its holes', whose masses depend strongly on the functional, and whose real carriers often hop as small polarons, while in our tests the electrons' masses of 12 semiconductors were 8% off HSE06's."}, "notes": ["A carrier's mass is the harmonic mean over directions.", "The distance to the next band is the least at one k-point, among the states within 0.1 eV of the edge.", "Coordinates of k are in the reciprocal axes of the conventional cell.", "The remaining notes are on the crystal's structure and ground state.", "The gap in r²SCAN is typically 20 to 30% too narrow, by our tests."], "structure": {"cell": {"a": 6.332, "c": 16.424}, "sites": [["Na", "9d", 0.5, 0, 0.5], ["Sc", "9e", 0.5, 0, 0], ["Hf", "3a", 0, 0, 0], ["O", "6c", 0, 0, 0.2668], ["O", "18h", 0.1624, 0.8376, 0.0653]], "relaxed_in": "r²SCAN", "starting_structure": "a calculated one from the Alexandria database"}, "values": {"electron_mass_mₑ": 1.2, "electron_masses_by_direction_mₑ": {"in the ab plane": 1.0, "along c": 2.1}, "electron_density_of_states_mass_mₑ": 1.2, "effective_density_of_conduction_states_at_300_K_per_cm3": 3.4e+19, "conduction_bottom_at": "Γ", "distance_to_the_next_conduction_band_eV": 0.18, "hole_mass_mₑ": 3.3, "hole_masses_by_direction_mₑ": {"in the ab plane": 3.0, "along c": 4.3}, "hole_density_of_states_mass_mₑ": 12, "effective_density_of_valence_states_at_300_K_per_cm3": 1.1e+21, "valence_top_at": "near k = (0.25, 0.25, 0)", "distance_to_the_next_valence_band_eV": 0.0}, "ground_state": {"method": "r²SCAN", "program": "dft", "energy_above_hull_meV_per_atom": 44, "magnetic_order": "none"}, "run_times": {"this_property": ["r²SCAN single point with band energies, 2 runs (15 atoms, 4×4×4 k-mesh): 8 s (bands at 1 k-point) and 12 s (bands at 40 k-points) on 4 vCPUs (Intel Xeon).", "r²SCAN single point with band energies, 4 runs (15 atoms, 4×4×4 k-mesh): from 5 s (bands at 253 k-points) to 17 s (bands at 264 k-points) on 16 vCPUs, summing to 43 s.", "BoltzTraP2, band interpolation and Boltzmann transport (15 atoms, 7 bands, 517 irreducible k-points): 6 s on 4 vCPUs (AMD EPYC).", "Together these used 13 vCPU-minutes."]}}